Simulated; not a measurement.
{"formula": "Fe4Al3Si", "space_group": "P4/mmm", "property": "magnetic moments under pressure", "method": {"name": "r²SCAN, from cells of slightly less and more volume with the shape and atoms relaxed, at 0 K", "program": "dft", "known_error": "In our tests of r²SCAN on three strongly magnetic metals, the net moment's fall with pressure was within 12% of the measured one in two of them, but three times too small in YFe₂, and in 29 crystals whose d ln m/d ln V was 1 or more, another meta-GGA found no magnetic order in half, and typically differed by a factor of two in the rest."}, "notes": ["The remaining notes are on the crystal's structure and ground state.", "r²SCAN puts the magnetic metals Cr, Fe and Co too low in energy beside many of their compounds, so one that has been made can seem unstable, most of all where that element is among its competing phases.", "r²SCAN can give a metal moments that are too large, or that the real one lacks, and can choose the wrong order."], "structure": {"cell": {"a": 2.743, "c": 12.611}, "sites": [["Fe", "2g", 0, 0, 0.1407], ["Fe", "2g", 0, 0, 0.3947], ["Al", "1c", 0.5, 0.5, 0], ["Al", "2h", 0.5, 0.5, 0.2784], ["Si", "1d", 0.5, 0.5, 0.5]], "relaxed_in": "r²SCAN", "starting_structure": "a calculated one from the Alexandria database"}, "values": {"log_moment_slope_with_log_volume": 0.99, "hydrostatic_bulk_modulus_GPa": 164}, "ground_state": {"method": "r²SCAN", "program": "dft", "energy_above_hull_meV_per_atom": 30, "magnetic_order": "antiferromagnetic"}, "notes_on_the_results": {"notes": ["With 2% less and more volume (steps of 0.02 in ln V), and the shape and atoms relaxed, in the same magnetic order, the pressure changes by +3.42 and −3.15 GPa, which is a bulk modulus of 164 GPa. Each 1% of volume changes a by 0.28% and c by 0.43%.", "The integral of the spin density's size, which is 0.74 μB per atom, changes by −2.04% when squeezed and by +1.90% when stretched, so d ln m/d ln V is 0.99."]}, "run_times": {"this_property": ["r²SCAN relaxation in a fixed cell, 5 runs (16 atoms, 450 k-points, spin-polarised): from 21 s to 34 s (both of those: 3 steps) on 16 vCPUs (AMD EPYC), summing to 2.3 min."]}}